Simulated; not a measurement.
{"formula": "Sc4In2O9", "space_group": "P-3c1", "property": "point defect", "of": {"defect": "In on Sc's site", "site": ["Sc", "4d", "1/3", "2/3", 0.3116]}, "method": {"name": "r²SCAN supercell at one k-point, searched from several starting structures in PBEsol, corrected for its size, and set against HSE06's band edges", "program": "VASP 6.6.1, with our DFT code for the band edges and the permittivity, and pydefect 0.10.1 for the correction"}, "notes": ["The remaining notes are on the crystal's structure and ground state.", "The gap in r²SCAN is typically 20 to 30% too narrow, by our tests."], "caution": "Some of these results are doubtful; see the notes after them.", "structure": {"cell": {"a": 5.382, "c": 14.412}, "sites": [["Sc", "4d", "1/3", "2/3", 0.022], ["Sc", "4d", "1/3", "2/3", 0.3116], ["In", "4c", 0, 0, 0.1426], ["O", "6f", 0.3069, 0, 0.25], ["O", "12g", 0.0339, 0.3764, 0.9177]], "relaxed_in": "r²SCAN", "starting_structure": "a calculated one from the Alexandria database"}, "values": {"host_band_gap_eV": 5.43, "stable_charges": [0], "transition_levels": [], "formation_energy_with_fermi_level_at_valence_band_top_eV": {"0": -0.02, "-1": 5.66, "-2": 11.46}, "formation_energy_with_fermi_level_in_mid_gap_eV": -0.02, "growth_for_these_energies": {"favours_the_defect": "most", "chemical_potentials_from_elements_at_0_K_eV": {"In": -2.98, "Sc": -7.99}, "in_equilibrium_with": ["the phases into which the crystal would decompose, in its place", "solid In₂O₃ from the Materials Project", "solid Sc₂O₃ from the Materials Project"]}}, "ground_state": {"method": "r²SCAN", "program": "our DFT code", "energy_above_hull_meV_per_atom": 45, "magnetic_order": "none"}, "notes_on_the_results": {"notes": ["Charges from +2 to −2 were calculated, in a supercell of 120 atoms whose images lie 10.8 Å apart. There, at one mean-value k-point, away from Γ, VASP relaxed 18 defect structures with PBEsol, and then, with r²SCAN, the best at each charge that the defect held. A relaxation stops, often at its first step in the second functional, once it is predicted to gain under 4 meV more in the first or 8 meV in the second, and that gain is counted. One that runs out of steps may have up to 50 meV left. The size correction (after Kumagai and Oba) uses a static permittivity of 15.8 to 17.3 by axis. Of two sites it is on the one that is lowest at a charge of 0, by 0.22 eV in PBEsol. Its other charges were started only there, and on another site its levels may differ.", "Aligned by the mean electrostatic potential, HSE06's valence-band top lies 0.68 eV below r²SCAN's, and its conduction-band bottom 0.30 eV above r²SCAN's, whose gap is 4.44 eV with the supercell's settings. Unless it is said below, a deep level stays put while those edges move, so its depth changes by that edge's shift.", "No negative state was found to be stable in the gap (though the crossing (0/−1) lies only 0.26 eV inside the conduction band).", "At a charge of 0, it has 6 O at 2.10 to 2.25 Å, where Sc had 6 O at 2.07 to 2.20 Å. At a charge of +1 the defect has the localised hole. 67% of its orbital is on one O. The O's 2 bonds to Sc, of 2.06 to 2.19 Å, lengthen by 0.10 Å, and its 2 bonds to In, of 2.12 to 2.25 Å, lengthen by between 0.06 and 0.20 Å.", "These energies put the crystal 45 meV per atom above its competing phases of other formulas, so it is taken as level with them, which narrows the chemical potentials' range or fixes them.", "The following capture's numbers are only for information, and aren't settled, since the energy of one of its two charges isn't. At a charge of +1 the defect can capture an electron from the conduction-band bottom, which frees 5.03 eV. The atoms then move, by 2.4 amu^½ Å in mass-weighted distance, and give 0.96 eV to phonons, so the emission peaks at 4.08 eV. Of that relaxation, 0.25 eV is the correction for the cell's size, mostly for the ions' polarisation beyond it. The motion and its forces are only those within the cell. By the forces that set off that motion, the phonons' mean energy is 54 meV, and so the Huang–Rhys factor is 18. That makes the band 0.53 eV wide at half its height in the cold, and 0.61 eV at 300 K. The two states' parabolas cross 4.3 eV up, which is the classical barrier to capture without light. Any error in HSE06's gap passes into these energies.", "A hole traps itself beside it by 0.40 eV, and in the perfect crystal by 0.41 eV, so the defect hardly binds it, and the energy and levels at a charge of +1 aren't counted.", "These numbers aren't settled, and are only for information. With the Fermi level at the valence-band top, the formation energy came out at 1.01 eV at a charge of +2 and −0.42 eV at +1. A localised carrier's energy is from an orbital of the distorted cell without it, and moves with its band edge from r²SCAN to HSE06. Counted from the valence-band top, the runs put the level (+1/0) at 0.40 eV.", "O₂ is taken as no richer than at 1000 K and 1 bar, and all else is at 0 K. When neutral it costs about nothing, so it mixes freely with the host.", "At a charge of −1 and −2, where it isn't stable, the last carriers may be the band's own, which only so small a cell holds near the defect. An electron that might trap itself beside it wasn't sought. Only the nearest neighbours are listed, so longer bonds may be left out. HSE06 often makes so wide a gap too narrow, by a few tenths of an eV or, in the widest, by over 2 eV, so levels may lie further from one edge or both than is given, and one just inside the true gap may be missed. The edges' error also passes into the formation energies of charged states, and of those with a shallow or localised carrier."], "on_the_method": {"known_error": "This sort of defect wasn't checked systematically, but donors' levels deeper than 0.1 eV were 0.4 eV from measured ones on average, and anion vacancies' 0.6 eV; formation energies were 0.5 eV off for Schottky and Frenkel pairs, nearly all in halides, and a like calculation of neutral oxygen vacancies was 0.8 eV off."}}, "run_times": {"this_property": ["Our DFT code, r²SCAN single point (30 atoms, 36 k-points): 14 s on 4 vCPUs (Intel Xeon).", "Our DFT code, HSE06 single point (30 atoms, 36 k-points): 87 s on 16 vCPUs (AMD EPYC).", "Our DFT code, r²SCAN single point with band energies (30 atoms, 72 k-points, bands at 4 k-points): 19 s on 4 vCPUs (AMD EPYC).", "Our DFT code, r²SCAN DFPT Γ-point phonons, permittivity and Born charges with their ground state (30 atoms, 36 k-points, further k-points of its own for the field's response): 64 s on 16 vCPUs (AMD EPYC).", "pydefect, finite-size charge corrections, 22 runs: 2 to 7 s each on 4 vCPUs, summing to 62 s.", "Its runs, timed or not, include those on the perfect crystal, and any on an element, but not those behind its hull of competing phases."]}}